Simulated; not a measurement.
{"formula": "ScRh6Ir", "space_group": "Fm-3m", "property": "plasma frequency and Fermi velocity", "method": {"name": "r²SCAN", "program": "The DFT code and BoltzTraP2 26.3.1", "known_error": "In our tests on 28 metals, its plasma frequencies missed the measured ones by 13% in the median and were mostly too high, most of all in the magnets Fe and FeSn, at 1.7 and 2.6 times the measured."}, "notes": ["BoltzTraP2 interpolated the bands from 165 irreducible k-points. The sums over the Fermi surface are at 300 K, without spin–orbit coupling. The plasma frequency is Drude's, unscreened. All electrons are taken to have one mean free path λ, which isn't calculated. Correlations that make electrons heavier are left out."], "values": {"plasma_frequency_eV": 7.07, "rms_fermi_velocity_1e5_m_per_s": 5.78, "resistivity_times_mean_free_path_1e-16_ohm_m2": 6.08}, "structure": {"cell": {"a": 7.684}, "sites": [["Sc", "4a", 0, 0, 0], ["Rh", "24d", 0, 0.25, 0.25], ["Ir", "4b", 0.5, 0.5, 0.5]], "relaxed_in": "r²SCAN", "starting_structure": "a calculated one from the Open Quantum Materials Database"}, "ground_state": {"method": "r²SCAN", "program": "dft", "energy_above_hull_meV_per_atom": 0, "magnetic_order": "none"}, "notes_on_the_results": {"notes": ["On their own k-mesh, these sums have 0.81 states per eV and atom at the Fermi level."]}, "run_times": {"this_property": ["r²SCAN single point with band energies, 3 runs (8 atoms, 7×7×7 k-mesh): from 10 s (bands at 35 k-points) to 24 s (bands at 165 k-points) on 4 vCPUs (AMD EPYC), summing to 44 s.", "r²SCAN single point with band energies, 2 runs (8 atoms, 7×7×7 k-mesh, bands at 320 k-points): 11 to 13 s each on 16 vCPUs (AMD EPYC).", "BoltzTraP2, band interpolation and Boltzmann transport, 3 runs (8 atoms, 13 bands): from 12 s (72 irreducible k-points) to 17 s (165 irreducible k-points) on 4 vCPUs (AMD EPYC), summing to 42 s.", "Together these used 12 vCPU-minutes."]}}